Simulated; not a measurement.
{"material": "Si₀.₇₁₈₇₅Ge₀.₂₈₁₂₅/Ge on Si₀.₅Ge₀.₅(001)", "family": "junctions of silicon, germanium and tin", "design": {"substrate": "Si0.5Ge0.5", "face": "001", "first": "Si0.71875Ge0.28125", "second": "Ge"}, "junction": "Si₀.₇₁₈₇₅Ge₀.₂₈₁₂₅/Ge on Si₀.₅Ge₀.₅(001)", "substrate": "Si0.5Ge0.5", "face": "001", "method": "VASP. Each layer is strained to the substrate's lattice and relaxed in r²SCAN+rVV10. Its band edges are HSE06's, plus the shift that spin–orbit coupling gives the valence edge in r²SCAN. A superlattice of the two, relaxed in r²SCAN, lines them up. An alloy's conduction edge is the centre of its lowest unfolded valley. Its valence edge comes from the centre of its cell's three top levels, split again by the standard three-band formula, with its parents' calculated splitting under this strain and the cell's own strength of spin–orbit coupling.", "check_against_measurements": {"summary": "Against 19 measured junctions on (001), the barrier for holes missed by 0.10 eV on average, which passed narrowly. Most were measured by only one laboratory each, 17 have pure silicon as one side, and only three differ in tin, by up to 10%. The four barriers for electrons all join silicon to alloys with at most 35% germanium, so those in germanium-rich or tin alloys are unchecked, as are junctions of germanium with its tin alloys, the (110) face and the gaps.", "properties": {"barrier for holes": {"bar": "met", "least_change_taken_as_resolved": "0.2 eV"}, "barrier for electrons": {"bar": "missed, with only four measured junctions against the six needed, though those were 0.05 eV off on average", "least_change_taken_as_resolved": "0.2 eV"}}}, "limits": "The atoms are at rest and the interfaces abrupt. Each layer is taken as coherent and uniform, whether or not it could be grown so. This method's gaps are mostly too small, by up to about 0.3 eV in cubic III–V compounds, 0.5 in cubic II–VI ones and 0.9 in ZnO, so it can close a narrow gap that is really open. Against the centre of the top levels in cells of 256 atoms, in r²SCAN without spin–orbit coupling, an alloy's valence edge was mostly within 0.04 eV, but up to 0.12 too low in alloys of very unlike anions, whose highest, partly localised level lay up to 0.18 above it. The small cell also mixes the valleys, so the conduction edge can lie 0.3 eV above the cell's lowest level, and is then uncertain by about 0.1.", "definition": "A barrier is the step in energy that a carrier meets in passing from the first layer into the second, as the mean of the superlattice's two interfaces. For electrons it is the second layer's conduction edge less the first's, and for holes the first layer's valence edge less the second's.", "barriers_eV": {"HSE06": {"electrons": 0.45, "holes": -0.574}, "HSE06 with spin–orbit coupling": {"electrons": 0.45, "holes": -0.652}}, "alignment_as_calculated": "of type II, with electrons in the first layer and holes in the second, whose edges lie 0.23 eV apart", "first_layer": {"material": "Si0.71875Ge0.28125", "cell": "one special quasirandom structure of 32 atoms", "unstrained_a_by_Vegards_law_A": 5.493, "mean_strain_in_plane_percent": 0.87, "strain_along_growth_axis_percent": -0.89, "mean_tensile_stress_in_plane_GPa": 1.7, "mean_bond_lengths_A": {"Ge–Ge": 2.432, "Si–Ge": 2.403, "Si–Si": 2.365}, "band_gap_eV": {"HSE06": 0.902, "HSE06 with spin–orbit coupling": 0.883}, "HSE06_valleys_above_conduction_edge_eV": {"Δ": [0.18, 0.18, 0.0], "X": [0.29, 0.26, 0.13], "L": [0.78, 0.77, 0.77, 0.78], "Γ": [2.09]}, "splitting_of_top_two_valence_bands_from_its_parents_under_this_strain_eV": 0.09, "small_cells_own_highest_level_above_the_valence_edge_eV": 0.003, "structure_before_relaxing": {"cell_A": [[7.836, 0.0, 0.0], [0.0, 7.836, 0.0], [0.0, 0.0, 10.897]], "symbols": ["Si", "Si", "Si", "Si", "Ge", "Si", "Si", "Ge", "Si", "Si", "Si", "Si", "Si", "Ge", "Si", "Si", "Ge", "Si", "Si", "Si", "Ge", "Ge", "Ge", "Si", "Si", "Si", "Ge", "Si", "Si", "Si", "Ge", "Si"], "positions_A": [[0.0, 0.0, 0.681], [1.959, 0.0, 2.043], [1.959, 1.959, 3.405], [0.0, 1.959, 4.767], [0.0, 0.0, 6.129], [1.959, 0.0, 7.491], [1.959, 1.959, 8.853], [0.0, 1.959, 10.215], [0.0, 3.918, 0.681], [1.959, 3.918, 2.043], [1.959, 5.877, 3.405], [0.0, 5.877, 4.767], [0.0, 3.918, 6.129], [1.959, 3.918, 7.491], [1.959, 5.877, 8.853], [0.0, 5.877, 10.215], [3.918, 0.0, 0.681], [5.877, 0.0, 2.043], [5.877, 1.959, 3.405], [3.918, 1.959, 4.767], [3.918, 0.0, 6.129], [5.877, 0.0, 7.491], [5.877, 1.959, 8.853], [3.918, 1.959, 10.215], [3.918, 3.918, 0.681], [5.877, 3.918, 2.043], [5.877, 5.877, 3.405], [3.918, 5.877, 4.767], [3.918, 3.918, 6.129], [5.877, 3.918, 7.491], [5.877, 5.877, 8.853], [3.918, 5.877, 10.215]]}, "structure_after_relaxing": {"cell_A": [[7.836, 0.0, 0.0], [0.0, 7.836, 0.0], [0.0, 0.0, 10.888]], "symbols": ["Si", "Si", "Si", "Si", "Ge", "Si", "Si", "Ge", "Si", "Si", "Si", "Si", "Si", "Ge", "Si", "Si", "Ge", "Si", "Si", "Si", "Ge", "Ge", "Ge", "Si", "Si", "Si", "Ge", "Si", "Si", "Si", "Ge", "Si"], "positions_A": [[0.006, -0.021, 0.713], [1.937, -0.003, 2.079], [1.955, 1.974, 3.393], [0.004, 1.988, 4.733], [0.038, 0.004, 6.1], [1.964, -0.0, 7.527], [1.98, 1.946, 8.851], [0.03, 1.962, 10.239], [0.014, 3.938, 0.71], [1.961, 3.921, 2.047], [1.959, 5.862, 3.399], [0.028, 5.848, 4.754], [-0.012, 3.915, 6.099], [1.96, 3.918, 7.48], [1.957, 5.89, 8.874], [0.025, 5.873, 10.245], [3.91, 0.004, 0.693], [5.898, 0.02, 2.047], [5.881, 1.966, 3.39], [3.914, 1.984, 4.727], [3.881, -0.001, 6.093], [5.873, -0.005, 7.48], [5.854, 1.996, 8.85], [3.889, 1.987, 10.218], [3.902, 3.916, 0.69], [5.874, 3.898, 2.015], [5.878, 5.87, 3.396], [3.891, 5.852, 4.747], [3.931, 3.919, 6.092], [5.877, 3.923, 7.433], [5.88, 5.839, 8.873], [3.893, 5.85, 10.224]]}}, "second_layer": {"material": "Ge", "cell": "four atoms", "unstrained_a_by_Vegards_law_A": 5.65, "mean_strain_in_plane_percent": -1.93, "strain_along_growth_axis_percent": 1.45, "mean_tensile_stress_in_plane_GPa": -3.0, "mean_bond_lengths_A": {"Ge–Ge": 2.427}, "band_gap_eV": {"HSE06": 0.778, "HSE06 with spin–orbit coupling": 0.681}, "HSE06_valleys_above_conduction_edge_eV": {"L": [0.0, 0.0, 0.0, 0.0], "Δ": [0.03, 0.03, 0.36], "X": [0.25, 0.25, 0.54], "Γ": [0.27]}, "r2SCAN_splitting_of_top_two_valence_bands_eV": 0.123, "structure_before_relaxing": {"cell_A": [[3.918, 0.0, 0.0], [0.0, 3.918, 0.0], [0.0, 0.0, 5.754]], "symbols": ["Ge", "Ge", "Ge", "Ge"], "positions_A": [[0.0, 0.0, 0.719], [1.959, 0.0, 2.158], [1.959, 1.959, 3.597], [0.0, 1.959, 5.035]]}, "structure_after_relaxing": {"cell_A": [[3.918, 0.0, 0.0], [0.0, 3.918, 0.0], [0.0, 0.0, 5.732]], "symbols": ["Ge", "Ge", "Ge", "Ge"], "positions_A": [[0.0, -0.0, 0.716], [1.959, 0.0, 2.149], [1.959, 1.959, 3.582], [-0.0, 1.959, 5.015]]}}, "superlattice_before_relaxing": {"cell_A": [[7.836, 0.0, 0.0], [0.0, 7.836, 0.0], [0.0, 0.0, 33.528]], "symbols": ["Si", "Si", "Si", "Si", "Ge", "Si", "Si", "Ge", "Si", "Si", "Si", "Si", "Si", "Ge", "Si", "Si", "Ge", "Si", "Si", "Si", "Ge", "Ge", "Ge", "Si", "Si", "Si", "Ge", "Si", "Si", "Si", "Ge", "Si", "Si", "Si", "Si", "Si", "Si", "Si", "Si", "Si", "Ge", "Si", "Si", "Si", "Si", "Si", "Ge", "Si", "Ge", "Ge", "Ge", "Ge", "Ge", "Ge", "Ge", "Ge", "Ge", "Ge", "Ge", "Ge", "Ge", "Ge", "Ge", "Ge", "Ge", "Ge", "Ge", "Ge", "Ge", "Ge", "Ge", "Ge", "Ge", "Ge", "Ge", "Ge", "Ge", "Ge", "Ge", "Ge", "Ge", "Ge", "Ge", "Ge", "Ge", "Ge", "Ge", "Ge", "Ge", "Ge", "Ge", "Ge", "Ge", "Ge", "Ge", "Ge"], "positions_A": [[0.006, 7.815, 0.713], [1.937, 7.833, 2.079], [1.955, 1.974, 3.393], [0.004, 1.988, 4.733], [0.038, 0.004, 6.1], [1.964, 0.0, 7.527], [1.98, 1.946, 8.851], [0.03, 1.962, 10.239], [0.014, 3.938, 0.71], [1.961, 3.921, 2.047], [1.959, 5.862, 3.399], [0.028, 5.848, 4.754], [7.824, 3.915, 6.099], [1.96, 3.918, 7.48], [1.957, 5.89, 8.874], [0.025, 5.873, 10.245], [3.91, 0.004, 0.693], [5.898, 0.02, 2.047], [5.881, 1.966, 3.39], [3.914, 1.984, 4.727], [3.881, 7.836, 6.093], [5.873, 7.831, 7.48], [5.854, 1.996, 8.85], [3.889, 1.987, 10.218], [3.902, 3.916, 0.69], [5.874, 3.898, 2.015], [5.878, 5.87, 3.396], [3.891, 5.852, 4.747], [3.931, 3.919, 6.092], [5.877, 3.923, 7.433], [5.88, 5.839, 8.873], [3.893, 5.85, 10.224], [0.006, 7.815, 11.601], [1.937, 7.833, 12.967], [1.955, 1.974, 14.281], [0.004, 1.988, 15.621], [0.014, 3.938, 11.598], [1.961, 3.921, 12.935], [1.959, 5.862, 14.287], [0.028, 5.848, 15.642], [3.91, 0.004, 11.581], [5.898, 0.02, 12.935], [5.881, 1.966, 14.278], [3.914, 1.984, 15.615], [3.902, 3.916, 11.578], [5.874, 3.898, 12.903], [5.878, 5.87, 14.284], [3.891, 5.852, 15.635], [0.0, 0.0, 17.049], [1.959, 0.0, 18.482], [1.959, 1.959, 19.915], [0.0, 1.959, 21.348], [0.0, 0.0, 22.781], [1.959, 0.0, 24.214], [1.959, 1.959, 25.647], [0.0, 1.959, 27.08], [0.0, 0.0, 28.513], [1.959, 0.0, 29.946], [1.959, 1.959, 31.379], [0.0, 1.959, 32.812], [0.0, 3.918, 17.049], [1.959, 3.918, 18.482], [1.959, 5.877, 19.915], [0.0, 5.877, 21.348], [0.0, 3.918, 22.781], [1.959, 3.918, 24.214], [1.959, 5.877, 25.647], [0.0, 5.877, 27.08], [0.0, 3.918, 28.513], [1.959, 3.918, 29.946], [1.959, 5.877, 31.379], [0.0, 5.877, 32.812], [3.918, 0.0, 17.049], [5.877, 0.0, 18.482], [5.877, 1.959, 19.915], [3.918, 1.959, 21.348], [3.918, 0.0, 22.781], [5.877, 0.0, 24.214], [5.877, 1.959, 25.647], [3.918, 1.959, 27.08], [3.918, 0.0, 28.513], [5.877, 0.0, 29.946], [5.877, 1.959, 31.379], [3.918, 1.959, 32.812], [3.918, 3.918, 17.049], [5.877, 3.918, 18.482], [5.877, 5.877, 19.915], [3.918, 5.877, 21.348], [3.918, 3.918, 22.781], [5.877, 3.918, 24.214], [5.877, 5.877, 25.647], [3.918, 5.877, 27.08], [3.918, 3.918, 28.513], [5.877, 3.918, 29.946], [5.877, 5.877, 31.379], [3.918, 5.877, 32.812]]}, "superlattice_after_relaxing": {"cell_A": [[7.836, 0.0, 0.0], [0.0, 7.836, 0.0], [0.0, 0.0, 33.528]], "symbols": ["Si", "Si", "Si", "Si", "Ge", "Si", "Si", "Ge", "Si", "Si", "Si", "Si", "Si", "Ge", "Si", "Si", "Ge", "Si", "Si", "Si", "Ge", "Ge", "Ge", "Si", "Si", "Si", "Ge", "Si", "Si", "Si", "Ge", "Si", "Si", "Si", "Si", "Si", "Si", "Si", "Si", "Si", "Ge", "Si", "Si", "Si", "Si", "Si", "Ge", "Si", "Ge", "Ge", "Ge", "Ge", "Ge", "Ge", "Ge", "Ge", "Ge", "Ge", "Ge", "Ge", "Ge", "Ge", "Ge", "Ge", "Ge", "Ge", "Ge", "Ge", "Ge", "Ge", "Ge", "Ge", "Ge", "Ge", "Ge", "Ge", "Ge", "Ge", "Ge", "Ge", "Ge", "Ge", "Ge", "Ge", "Ge", "Ge", "Ge", "Ge", "Ge", "Ge", "Ge", "Ge", "Ge", "Ge", "Ge", "Ge"], "positions_A": [[0.004, 7.84, 0.706], [1.931, 7.837, 2.074], [1.954, 1.978, 3.387], [0.006, 1.989, 4.734], [0.041, 0.003, 6.1], [1.965, -0.001, 7.531], [1.981, 1.947, 8.856], [0.031, 1.964, 10.247], [0.001, 3.914, 0.693], [1.957, 3.917, 2.023], [1.955, 5.858, 3.385], [0.03, 5.848, 4.752], [7.825, 3.915, 6.1], [1.96, 3.919, 7.483], [1.957, 5.89, 8.879], [0.027, 5.871, 10.253], [3.913, 0.005, 0.71], [5.905, 0.025, 2.05], [5.883, 1.967, 3.395], [3.912, 1.985, 4.725], [3.878, 7.834, 6.09], [5.873, 7.831, 7.482], [5.854, 1.999, 8.854], [3.887, 1.99, 10.225], [3.917, 3.913, 0.694], [5.879, 3.893, 2.017], [5.882, 5.869, 3.395], [3.888, 5.851, 4.739], [3.93, 3.92, 6.09], [5.877, 3.924, 7.432], [5.88, 5.838, 8.879], [3.892, 5.848, 10.231], [0.006, 7.814, 11.607], [1.937, 7.832, 12.971], [1.954, 1.961, 14.298], [-0.002, 1.966, 15.628], [0.017, 3.94, 11.613], [1.961, 3.922, 12.961], [1.96, 5.874, 14.309], [0.022, 5.871, 15.653], [3.91, 0.003, 11.585], [5.897, 0.02, 12.941], [5.881, 1.965, 14.283], [3.92, 1.96, 15.62], [3.899, 3.916, 11.591], [5.873, 3.898, 12.912], [5.876, 5.871, 14.295], [3.896, 5.876, 15.653], [0.003, 0.005, 17.015], [1.959, 0.006, 18.459], [1.959, 1.957, 19.903], [-0.001, 1.959, 21.335], [-0.001, -0.001, 22.771], [1.959, -0.0, 24.208], [1.96, 1.959, 25.646], [-0.0, 1.958, 27.082], [-0.0, -0.001, 28.52], [1.958, -0.001, 29.958], [1.953, 1.961, 31.387], [0.005, 1.957, 32.839], [0.002, 3.913, 17.024], [1.961, 3.911, 18.464], [1.96, 5.879, 19.892], [0.0, 5.877, 21.332], [-0.001, 3.919, 22.772], [1.959, 3.918, 24.208], [1.96, 5.877, 25.646], [-0.001, 5.878, 27.081], [-0.0, 3.919, 28.515], [1.955, 3.92, 29.954], [1.954, 5.875, 31.396], [-0.0, 5.879, 32.848], [3.915, 0.006, 17.016], [5.877, 0.001, 18.452], [5.877, 1.957, 19.895], [3.919, 1.959, 21.336], [3.919, -0.001, 22.771], [5.877, -0.001, 24.209], [5.877, 1.959, 25.646], [3.919, 1.959, 27.085], [3.918, -0.001, 28.522], [5.878, 0.0, 29.96], [5.883, 1.961, 31.396], [3.913, 1.982, 32.816], [3.915, 3.911, 17.017], [5.875, 3.917, 18.458], [5.877, 5.879, 19.893], [3.918, 5.877, 21.332], [3.919, 3.919, 22.772], [5.877, 3.919, 24.209], [5.877, 5.877, 25.645], [3.919, 5.877, 27.083], [3.918, 3.919, 28.521], [5.881, 3.918, 29.956], [5.882, 5.875, 31.397], [3.918, 5.854, 32.826]]}, "run_times": ["r²SCAN+rVV10 relaxation of a strained layer in VASP, 2 runs (4 to 32 atoms): 169 to 987 s each on 16 vCPUs (Intel Xeon).", "r²SCAN and HSE06 levels of a strained layer in VASP, 2 runs (4 to 32 atoms): 235 to 775 s each on 16 vCPUs (AMD EPYC, Intel Xeon).", "r²SCAN levels of a strained layer, without and with spin–orbit coupling, in VASP, 2 runs (4 to 32 atoms): 37 to 412 s each on 16 vCPUs (AMD EPYC, Intel Xeon).", "r²SCAN relaxation of the superlattice in VASP (96 atoms): 519 s on 60 vCPUs (Intel Xeon)."]}